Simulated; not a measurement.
{"formula": "La8SnBi4Te3", "space_group": "R-3m", "property": "plasma frequency and Fermi velocity", "method": {"name": "r²SCAN+rVV10", "program": "The DFT code and BoltzTraP2 26.3.1", "known_error": "In our tests on 28 metals, its plasma frequencies missed the measured ones by 13% in the median and were mostly too high, most of all in the magnets Fe and FeSn, at 1.7 and 2.6 times the measured."}, "notes": ["BoltzTraP2 interpolated the bands from 765 irreducible k-points. The sums over the Fermi surface are at 300 K, without spin–orbit coupling. The plasma frequency is Drude's, unscreened. All electrons are taken to have one mean free path λ, which isn't calculated. Correlations that make electrons heavier are left out."], "structure": {"cell": {"a": 9.286, "c": 22.716}, "sites": [["La", "6c", 0, 0, 0.2486], ["La", "18h", 0.164, 0.836, 0.0829], ["Sn", "3a", 0, 0, 0], ["Bi", "3b", 0, 0, 0.5], ["Bi", "9d", 0.5, 0, 0.5], ["Te", "9e", 0.5, 0, 0]], "relaxed_in": "r²SCAN+rVV10", "starting_structure": "a calculated one from the Alexandria database"}, "values": {"plasma_frequency_eV": 2.8, "rms_fermi_velocity_1e5_m_per_s": 5.79, "resistivity_times_mean_free_path_1e-16_ohm_m2": 36.4, "lowest_plasma_frequency_eV": 2.79, "highest_plasma_frequency_eV": 2.8, "resistivity_times_mean_free_path_along_best_axis_1e-16_ohm_m2": 36.4, "resistivity_times_mean_free_path_along_worst_axis_1e-16_ohm_m2": 36.5}, "ground_state": {"method": "r²SCAN+rVV10", "program": "dft", "energy_above_hull_meV_per_atom": 7, "magnetic_order": "none"}, "notes_on_the_results": {"notes": ["The plasma frequency is 2.80 eV in the ab plane and 2.79 along c, with a root mean square of 2.80. On their own k-mesh, these sums have 0.32 states per eV and atom at the Fermi level.", "The resistivity times λ is 36.4 × 10⁻¹⁶ Ω m² in the ab plane and 36.5 along c, with a harmonic mean of 36.4."]}, "run_times": {"this_property": ["r²SCAN+rVV10 single point with band energies, 9 runs (16 atoms, 108 k-points): from 17 s (bands at 19 k-points) to 1.9 min (bands at 765 k-points) on 16 vCPUs (AMD EPYC), summing to 10 min.", "BoltzTraP2, band interpolation and Boltzmann transport, 5 runs (16 atoms): from 2 s (4 bands, 19 irreducible k-points) to 6 s (6 bands, 765 irreducible k-points) on 4 vCPUs (AMD EPYC), summing to 16 s.", "Together these used 2.7 vCPU-hours."]}}